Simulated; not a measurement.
{"formula": "MgZnIn14", "space_group": "P4/mmm", "property": "optical response and colour of a metal", "method": {"name": "r²SCAN", "program": "dft", "known_error": "In our tests on 21 metals, its reflectance near 633 nm missed the measured one by 4 percentage points in the median, but by 19 to 28 in copper, TiN and AuAl₂, and in an earlier test by 38 in VN."}, "notes": ["The spectrum is that of independent particles, without local fields or spin–orbit coupling. The free electrons' damping isn't calculated, but taken as 0.1 eV. The transitions between bands are smeared by 0.1 eV, and their lifetimes, which would smooth peaks and dips, are left out.", "A reflectance is a flat surface's at normal incidence, and the colour is that of its mirror reflection in daylight. They and ε are means over polarisations. The film is free-standing and has that mean ε, and the sunlight is AM1.5G. The sphere is far smaller than the wavelength, and a value for a range is a mean over photon energy.", "The lowest plasmon is taken as the first energy at which ε₁ rises through zero with an ε₂ under 2, or under 5 if that zero is sharp. The strongest peak of energy loss can lie far higher. Over 8 eV ε₁ often grazes zero, so the plasmon can be many eV wide, and another zero could have counted. Its energy hasn't been tested against measurement."], "structure": {"cell": {"a": 6.551, "c": 9.352}, "sites": [["Mg", "1a", 0, 0, 0], ["Zn", "1c", 0.5, 0.5, 0], ["In", "1b", 0, 0, 0.5], ["In", "1d", 0.5, 0.5, 0.5], ["In", "2e", 0, 0.5, 0.5], ["In", "2f", 0, 0.5, 0], ["In", "8r", 0.2531, 0.2531, 0.239]], "relaxed_in": "r²SCAN", "starting_structure": "a calculated one from the Alexandria database"}, "values": {"unscreened_plasma_energy_of_free_electrons_eV": 7.82, "least_unscreened_plasma_energy_over_polarisations_eV": 7.72, "polarisation_of_plasmon_and_onset": "none, as they are those of the mean ε", "lowest_plasmon_eV": 11.13, "interband_onset_eV": null, "reflectance_percent": {"450 nm": 91, "550 nm": 91, "633 nm": 91, "650 nm": 91}, "permittivity_at_633_nm": {"ε1": -43, "ε2": 15}, "interband_ε2": {"0.5 eV": 197, "0.75 eV": 91, "1 eV": 57, "1.25 eV": 56, "1.5 eV": 33, "2 eV": 13, "3 eV": 3.8, "5 eV": 0.82}, "plasmonic_quality_−ε1/ε2_at_633_nm": 2.9, "colour_CIELAB": {"L*": 96, "a*": 0, "b*": 0, "C*": 0}, "sunlight_absorbed_by_an_opaque_piece_percent": 9, "daylight_through_a_10_nm_film_percent": 14, "width_of_hyperbolic_range_eV": 0.0, "absorption_of_a_small_sphere_in_water_um2_per_um3": {"400 to 700 nm": 3.1, "700 to 1350 nm": 0.88}, "mean_interband_ε2_from_800_to_2500_nm": 76}, "ground_state": {"method": "r²SCAN", "program": "dft", "energy_above_hull_meV_per_atom": 51, "magnetic_order": "none"}, "notes_on_the_results": {"notes": ["The free electrons' plasma energy is 7.82 eV (7.9 across c and 7.7 along c). With the transitions between bands, the lowest plasmon lies at 11.13 eV, where the mean ε₁ rises through zero and ε₂, with the free electrons' part, is 0.09.", "The mean ε₂ of the transitions between bands is already over 1 at 0.3 eV, the lowest energy that is looked at, so no onset is given. But it falls under 1 higher up. Counting only energies below 5 eV, it stays there longest from 4.65 eV, and that stretch lasts up to 20 eV, as far as is looked. A clear window, in which it stays under 1 just above the plasmon, is looked for only where the plasmon lies under 5 eV.", "The absorption of a small sphere of it in water has no strong, clear peak between 0.5 and 5 eV, but rises to 69 μm² per μm³ by 5 eV. The sphere's plasmon needs ε₁ near −3.5 and a small ε₂.", "The remaining notes are on the crystal's structure and ground state.", "The crystal's relaxation began in space group Cmmm with 16 atoms in the primitive cell, and ended within 0.03 Å of the higher symmetry of space group P4/mmm."]}, "run_times": {"this_property": ["r²SCAN single point with independent-particle optics (16 atoms, 150 k-points, 75-point k-mesh for the optics, 217 bands, k·p interpolation between the k-points): 7.1 min on 4 vCPUs (Intel Xeon)."]}}